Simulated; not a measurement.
{"title": "Ge₂H₆(g) → GeH₃* + GeH₃*, at the two atoms of one dimer (bare Si and bare Si) on otherwise H-covered Si(001)-2×1, with one P atom just under the site", "sort": "dissociative adsorption", "process": "epitaxy on Si from the vapour, or its doping, pretreatment or contamination", "equation": "Ge₂H₆(g) → GeH₃* + GeH₃*", "surface": "H-covered Si(001)-2×1, with one P atom just under the site: rows of dimers, eight to a cell. Each dangling bond bears H, except at the reacting site. The site is the two atoms of one dimer (Si and Si), which are bare. What it costs to uncover a site isn't counted. In the equation, * marks a group on the surface.", "molecules": ["digermane"], "series": [{"series": "dissociative adsorption, as a guest atom changes (reaction: Ge₂H₆(g) → GeH₃* + GeH₃*; crystal: Si; face: (001)-2×1; cover of the other sites: H; at the two atoms of one dimer (bare Si and bare Si))", "what_changes": "a guest atom", "here": "with one P atom just under the site"}, {"series": "dissociative adsorption, as the reaction changes (crystal: Si; face: (001)-2×1; cover of the other sites: H; a guest atom: with one P atom just under the site; at the two atoms of one dimer (bare Si and bare Si))", "what_changes": "the reaction", "here": "Ge₂H₆(g) → GeH₃* + GeH₃*"}], "method": {"slab": "The slab has 7 atomic layers, and was built at the bulk's r²SCAN+rVV10 lattice constants. Its lowest two layers are held, as is the underside's ending of H. The top's reconstruction and cover were chosen, and weren't tested against others. For this record DFT relaxed all but the 64 held atoms of the slab's 158 (Si₁₁₁PH₄₆), in a periodic cell of 15.37 by 15.37 Å at 90° (2.36 nm²) that is 27.5 Å high.", "dft": "Plane-wave PAW DFT in our DFT code, with a cutoff of 510 eV (around which the plane waves fade out), the single k-point (0.25, 0.25), Gaussian smearing of 0.02 eV and a dipole correction. Each gas is one molecule in a box, at the same cutoff. Structures were converged on r²SCAN+rVV10's own forces, to 0.03 eV/Å unless a doubt says otherwise, by our optimiser, in which a learned potential only chooses the next point. Each energy is then a single point with a search for lower electronic states, magnetic ones included. The values in HSE06-D3(BJ), rev-vdW-DF2 and RPBE are such single points on r²SCAN+rVV10's structures, and not those methods' own minima or saddles. RPBE has no dispersion term, so can put a state that dispersion binds, as it does a large adsorbed molecule, far too high.", "search": "Paths were searched with the potential PET-MAD (PET-MAD-S 1.6, learned from r²SCAN without spin), with D3(BJ) added. From 2 choices of reacting atoms it relaxed 111 poses with the bonds half made, tried to climb from 19 of them to saddles, and drove the bonds from 10 other starts, and found 13 paths, repeats included. 3 of the lowest paths were then tried in DFT. The record gives one that runs downhill from the gas if there is one, and otherwise the lowest, preferring those without side reactions. Each saddle has a negative curvature in DFT, and was followed down on both sides. A lower path, or another reaction altogether, may exist. Any barrier between the gas and the path's start wasn't searched for in DFT.", "zero_point_terms": "They are harmonic, from the vibrations of 14 atoms at and around the reacting bonds, with all the others held. Each is for r²SCAN+rVV10's own states, and needn't suit a method whose value is between others.", "warnings": "The optimiser's points go through the program's interface for dynamics, which can warn of a trajectory's energy whenever the search jumps to an unrelated structure. A real change of electronic state at a given structure shows against its single point, and is then listed as a doubt."}, "known_errors": ["This sort of step missed our check against measurements. Against 3 measured activation energies of hydrides' and HCl's sticking on Si(001) and Ge(001), with zero-point terms added and the lowest of our mechanisms for each, r²SCAN+rVV10 was off by 0.33 eV on average (98% of their mean size), and too low in each. On the same structures the error was 0.26 eV (77%) in HSE06-D3(BJ), 0.21 eV (62%) in rev-vdW-DF2, 0.19 eV (57%) in RPBE. An apparent activation energy of sticking is only a rough measure of the saddle's energy from the gas.", "In 94 random steps of this kind, a second search with two to four times the tries found a path more than 0.1 eV lower, or one with no barrier, in 6, where barriers averaged 1.0 eV. Six slower ones hadn't ended, and neither search can find a mechanism that wasn't among its routes.", "On our structures, mostly of non-metals, VASP's single points repeated 133 of r²SCAN+rVV10's barriers to 0.008 eV on average (1% of their mean size), and 159 reaction energies to 0.012 eV (1%). A finer k-mesh moved such values by under 0.01 eV on average (under 1%), and by 0.17 eV at most.", "Energies are electronic ones, extrapolated to no smearing, with no zero-point, thermal or entropy terms and no spin–orbit coupling. They hold for this slab and coverage, and the slab's size wasn't varied for this case."], "doubts": ["Some of these results are doubtful; see the notes after them."], "reacting_bonds": {"site_and_mechanism": "GeH₃ goes to a surface Si atom and GeH₃ to the other", "bonds_to_form": ["Ge159–Si11", "Ge160–Si12"], "bonds_to_break": ["Ge159–Ge160"]}, "outcome": "One saddle was found on the path.", "values": [{"quantity": "barrier", "definition": "The energy of the saddle less that of the adsorbed complex. The path itself starts 0.06 eV above the latter, and no barrier between those two was calculated.", "eV": {"r²SCAN+rVV10": 0.63, "HSE06-D3(BJ)": 0.71, "rev-vdW-DF2": 0.57, "RPBE": 0.57}, "agreement": "The slab's 3 methods with dispersion span 0.14 eV, or 22% of r²SCAN+rVV10's value.", "zero_point_term_to_add_eV": {"r²SCAN+rVV10": -0.07}}, {"quantity": "saddle's energy from the gas", "definition": "The energy of the saddle less that of the reactants apart. It's negative where the saddle lies below the gas's level.", "eV": {"r²SCAN+rVV10": 0.21, "HSE06-D3(BJ)": 0.06, "rev-vdW-DF2": 0.14, "RPBE": 0.92}, "agreement": "The slab's 3 methods with dispersion agree on the sign, and span 0.15 eV, or 71% of r²SCAN+rVV10's value. RPBE, without dispersion, has the same sign as r²SCAN+rVV10.", "zero_point_term_to_add_eV": {"r²SCAN+rVV10": -0.05}}, {"quantity": "reverse barrier", "definition": "The energy of the saddle less that of the path's end.", "eV": {"r²SCAN+rVV10": 1.91, "HSE06-D3(BJ)": 1.96, "rev-vdW-DF2": 1.74, "RPBE": 1.82}, "agreement": "The slab's 3 methods with dispersion span 0.22 eV, or 12% of r²SCAN+rVV10's value.", "zero_point_term_to_add_eV": {"r²SCAN+rVV10": -0.08}}, {"quantity": "largest rise", "definition": "Each method's own largest rise from one state to a later one, between the reactants and the products, among the states that it calculated. In r²SCAN+rVV10 it's from the adsorbed complex to the saddle.", "eV": {"r²SCAN+rVV10": 0.63, "HSE06-D3(BJ)": 0.71, "rev-vdW-DF2": 0.57, "RPBE": 0.92}, "agreement": "The slab's 3 methods with dispersion span 0.14 eV, or 22% of r²SCAN+rVV10's value.", "zero_point_term_to_add_eV": {"r²SCAN+rVV10": -0.07}}, {"quantity": "adsorption energy", "definition": "The energy of the adsorbed complex less that of the reactants apart. It's negative where the gas binds, before it reacts. Only places near the reacting sites were searched.", "eV": {"r²SCAN+rVV10": -0.42, "HSE06-D3(BJ)": -0.65, "rev-vdW-DF2": -0.43, "RPBE": 0.36}, "agreement": "The slab's 3 methods with dispersion agree on the sign, and span 0.23 eV, or 55% of r²SCAN+rVV10's value. RPBE, without dispersion, has the opposite sign to r²SCAN+rVV10.", "zero_point_term_to_add_eV": {"r²SCAN+rVV10": 0.02}}, {"quantity": "reaction energy", "definition": "The energy of the path's end less that of the reactants apart. It's negative where the step releases energy. The product is the minimum in which this path ends, and may not be the lowest.", "eV": {"r²SCAN+rVV10": -1.7, "HSE06-D3(BJ)": -1.9, "rev-vdW-DF2": -1.6, "RPBE": -0.89}, "agreement": "The slab's 3 methods with dispersion agree on the sign, and span 0.30 eV, or 18% of r²SCAN+rVV10's value. RPBE, without dispersion, has the same sign as r²SCAN+rVV10.", "zero_point_term_to_add_eV": {"r²SCAN+rVV10": 0.03}}], "rate_constants": {"about": "log₁₀ of rates in s⁻¹ over one saddle at one site, by harmonic transition-state theory. Each takes its method's energies, and r²SCAN+rVV10's quantum vibrations of the atoms that the zero-point terms cover, with those under 50 cm⁻¹ raised to that. The spread is that of the methods with dispersion. It isn't the whole error, since tunnelling, other paths, anharmonic motion and the other atoms' entropy are left out. None is given where a barrier is too low for the theory, or from a molecule that the method binds by under 3kT. They haven't been checked against measurements, and aren't rates of growth or etching.", "tables": [{"of": "From the gas over the saddle. It's for a free site and an ideal gas at 1 Torr, and holds while adsorbed molecules mostly desorb again. None is given where they would mostly fill the site.", "rates": [{"celsius": 400, "log10_per_second": {"r²SCAN+rVV10": 0.3, "HSE06-D3(BJ)": 1.4, "rev-vdW-DF2": 0.8, "RPBE": -5.1}, "spread_in_decades": 1.1}, {"celsius": 600, "log10_per_second": {"r²SCAN+rVV10": 0.8, "HSE06-D3(BJ)": 1.6, "rev-vdW-DF2": 1.2, "RPBE": -3.3}, "spread_in_decades": 0.8}, {"celsius": 800, "log10_per_second": {"r²SCAN+rVV10": 1.1, "HSE06-D3(BJ)": 1.8, "rev-vdW-DF2": 1.4, "RPBE": -2.2}, "spread_in_decades": 0.7}, {"celsius": 1000, "log10_per_second": {"r²SCAN+rVV10": 1.4, "HSE06-D3(BJ)": 2.0, "rev-vdW-DF2": 1.7, "RPBE": -1.4}, "spread_in_decades": 0.6}]}, {"of": "From the adsorbed complex over the saddle. The molecule can desorb instead, so this doesn't rank gases by how readily they react.", "rates": [{"celsius": 400, "log10_per_second": {"r²SCAN+rVV10": 8.3, "HSE06-D3(BJ)": 7.7, "rev-vdW-DF2": 8.8, "RPBE": null}, "spread_in_decades": 1.1}, {"celsius": 600, "log10_per_second": {"r²SCAN+rVV10": 9.3, "HSE06-D3(BJ)": 8.9, "rev-vdW-DF2": 9.7, "RPBE": null}, "spread_in_decades": 0.8}, {"celsius": 800, "log10_per_second": {"r²SCAN+rVV10": 10.0, "HSE06-D3(BJ)": 9.6, "rev-vdW-DF2": 10.3, "RPBE": null}, "spread_in_decades": 0.7}, {"celsius": 1000, "log10_per_second": {"r²SCAN+rVV10": 10.4, "HSE06-D3(BJ)": 10.1, "rev-vdW-DF2": 10.7, "RPBE": null}, "spread_in_decades": 0.6}]}, {"of": "Backwards from the path's end over the saddle.", "rates": [{"celsius": 400, "log10_per_second": {"r²SCAN+rVV10": -1.2, "HSE06-D3(BJ)": -1.6, "rev-vdW-DF2": 0.0, "RPBE": -0.5}, "spread_in_decades": 1.6}, {"celsius": 600, "log10_per_second": {"r²SCAN+rVV10": 2.0, "HSE06-D3(BJ)": 1.7, "rev-vdW-DF2": 2.9, "RPBE": 2.5}, "spread_in_decades": 1.2}, {"celsius": 800, "log10_per_second": {"r²SCAN+rVV10": 4.0, "HSE06-D3(BJ)": 3.8, "rev-vdW-DF2": 4.8, "RPBE": 4.4}, "spread_in_decades": 1.0}, {"celsius": 1000, "log10_per_second": {"r²SCAN+rVV10": 5.4, "HSE06-D3(BJ)": 5.2, "rev-vdW-DF2": 6.0, "RPBE": 5.8}, "spread_in_decades": 0.8}]}]}, "notes": ["HSE06-D3(BJ)'s values are less sure, since the program warned of the path's end (gap may close)."], "states": {"about": "All of these are r²SCAN+rVV10's, unless a key names another method. An atom's number is its place in the cell, and a bonded neighbour is any atom within about 1.3 times the sum of the covalent radii, which at a saddle can be a mere contact. Energies count from the surface before the step, with any arriving gas far away. An imaginary wavenumber is from DFT's curvature along a direction that the optimiser's model gave, so its size is a lower limit. Stiff vibrations are the harmonic ones above 1300 cm⁻¹, of the atoms around the reacting bonds alone. Bader's charges are left out where their basins were doubtful, and on a slab with covalent bonds between like atoms, where their signs can mislead. Löwdin's are on another scale, and are too positive by the electrons that their orbitals miss, as their mean shows. Atoms' moments are Hirshfeld's. A slab's gap and edges are those of the whole thin slab at its k-points, surface states and underside included, so they aren't the material's own. Those points omit Γ, so they can overstate even the slab's gap, and serve only to compare states. Where a molecule has no bound empty level, its LUMO is a state of its box. The dipole is the whole cell's, and is positive where its positive end is on top.", "in_order": [{"state": "the surface before the step", "is": "a minimum", "bonded_neighbours_Å": {"Si11": "P23 2.38, Si27 2.41, Si12 2.43", "Si12": "Si24 2.34, Si28 2.35, Si11 2.43"}, "loewdin_charges_e": {"Si11": -0.13, "Si12": 0.02, "mean of all atoms": 0.04}, "moments_muB": {"cell": 1.0, "Si12": 0.58}, "gap_eV": {"r²SCAN+rVV10": 1.1, "HSE06-D3(BJ)": 1.41}, "band_edges_from_the_vacuum_eV": {"r²SCAN+rVV10": {"highest_filled": -4.86, "lowest_empty": -3.76}, "HSE06-D3(BJ)": {"highest_filled": -5.01, "lowest_empty": -3.6}}, "dipole_e_Å": 0.05}, {"state": "the arriving gas", "is": "a molecule of Ge₂H₆", "lengths_Å": {"Ge159–Ge160": 2.4}, "stiff_vibrations_per_cm": [2136, 2141, 2145, 2146, 2155, 2156], "bonded_neighbours_Å": {"Ge159": "H166 1.52, H165 1.52, H164 1.52, Ge160 2.40", "Ge160": "H162 1.52, H163 1.52, H161 1.52, Ge159 2.40"}, "loewdin_charges_e": {"Ge159": 0.28, "Ge160": 0.28, "mean of all atoms": 0.04}, "homo_lumo_gap_eV": {"r²SCAN+rVV10": 6.99, "HSE06-D3(BJ)": 7.16}}, {"state": "the adsorbed complex", "is": "a minimum off the path, the lowest that was found with the gas whole, which may lie at another site", "energy_eV": -0.42, "lengths_Å": {"Ge159–Ge160": 2.41, "Ge160–Si12": 3.81, "Ge159–Si12": 3.85}, "stiff_vibrations_per_cm": [2101, 2111, 2118, 2126, 2137, 2144], "bonded_neighbours_Å": {"Si12": "Si24 2.34, Si28 2.35, Si11 2.43", "Ge159": "H164 1.53, H166 1.53, H165 1.53, Ge160 2.41", "Ge160": "H161 1.52, H162 1.53, H163 1.53, Ge159 2.41"}, "loewdin_charges_e": {"Si12": 0.02, "Ge159": 0.25, "Ge160": 0.25, "mean of all atoms": 0.04}, "moments_muB": {"cell": 1.0, "Si12": 0.52}, "gap_eV": {"r²SCAN+rVV10": 1.08, "HSE06-D3(BJ)": 1.39}, "dipole_e_Å": 0.08}, {"state": "the path's start", "is": "a minimum", "energy_eV": -0.36, "lengths_Å": {"Ge159–Si11": 4.26, "Ge160–Si12": 3.61, "Ge159–Ge160": 2.41}}, {"state": "the saddle", "is": "a saddle", "energy_eV": 0.21, "lengths_Å": {"Ge159–Si11": 3.79, "Ge160–Si12": 2.6, "Ge159–Ge160": 2.56}, "angles_deg": {"Ge160–Ge159–Si11": 88, "Ge159–Ge160–Si12": 83}, "imaginary_wavenumber_per_cm": 109, "stiff_vibrations_per_cm": [1714, 2032, 2067, 2071, 2110, 2141], "bonded_neighbours_Å": {"Si11": "P23 2.38, Si27 2.42, Si12 2.46", "Si12": "Si24 2.34, Si28 2.37, Si11 2.46, Ge160 2.60", "Ge159": "H164 1.52, H166 1.53, H165 1.53, Ge160 2.56", "Ge160": "H162 1.54, H163 1.54, H161 1.59, Ge159 2.56, Si12 2.60"}, "loewdin_charges_e": {"Si11": -0.15, "Si12": 0.07, "Ge159": 0.3, "Ge160": 0.18, "mean of all atoms": 0.04}, "moments_muB": {"cell": 1.0, "Ge159": 0.26, "Si12": 0.22}, "gap_eV": {"r²SCAN+rVV10": 0.75, "HSE06-D3(BJ)": 1.06}, "dipole_e_Å": 0.06}, {"state": "the path's end", "is": "a minimum", "energy_eV": -1.7, "lengths_Å": {"Ge159–Si11": 2.38, "Ge160–Si12": 2.37, "Ge159–Ge160": 4.18}, "stiff_vibrations_per_cm": [2113, 2121, 2125, 2134, 2136, 2141], "bonded_neighbours_Å": {"Si11": "Si27 2.33, Si12 2.39, P23 2.34, Ge159 2.38", "Si12": "Si28 2.35, Si24 2.35, Si11 2.39, Ge160 2.37", "Ge159": "H164 1.52, H166 1.53, H165 1.53, Si11 2.38", "Ge160": "H162 1.53, H163 1.53, H161 1.53, Si12 2.37"}, "loewdin_charges_e": {"Si11": 0.11, "Si12": 0.04, "Ge159": 0.24, "Ge160": 0.24, "mean of all atoms": 0.04}, "moments_muB": {"cell": 1.0}, "gap_eV": {"r²SCAN+rVV10": 0.14, "HSE06-D3(BJ)": 0.3}, "dipole_e_Å": 0.26}]}, "structures": {"about": "Positions in Å of the reacting groups and the atoms that hold them, with the vacuum along +z. The slab is periodic in its plane, so two bonded atoms may be printed a cell apart. The minima and saddles are r²SCAN+rVV10's.", "the path's start": "Si11 8.20 7.59 15.23; Si12 10.60 7.69 14.90; P23 7.84 5.83 13.67; Si24 11.41 5.80 13.77; Si27 7.82 9.50 13.80; Si28 11.41 9.60 13.78; Ge159 10.75 8.85 18.40; Ge160 12.95 8.46 17.52; H161 13.10 7.02 17.03; H162 13.27 9.40 16.35; H163 14.01 8.70 18.60; H164 10.09 7.52 18.75; H165 10.86 9.69 19.68; H166 9.85 9.60 17.42", "the saddle": "Si11 8.21 7.60 15.24; Si12 10.64 7.67 14.93; P23 7.85 5.83 13.68; Si24 11.40 5.80 13.74; Si27 7.81 9.50 13.80; Si28 11.40 9.59 13.76; Ge159 10.35 8.63 18.19; Ge160 12.40 7.89 16.83; H161 13.21 7.23 15.64; H162 13.13 9.24 16.91; H163 12.87 6.96 17.96; H164 9.55 7.40 18.59; H165 10.87 9.37 19.43; H166 9.45 9.57 17.37", "the path's end": "Si11 8.41 7.69 14.88; Si12 10.80 7.69 14.95; P23 7.83 5.77 13.67; Si24 11.43 5.77 13.75; Si27 7.80 9.62 13.71; Si28 11.41 9.61 13.75; Ge159 7.41 7.61 17.03; Ge160 11.59 7.57 17.18; H161 13.05 7.13 17.19; H162 11.48 8.92 17.90; H163 10.77 6.54 17.97; H164 7.29 6.20 17.59; H165 8.26 8.45 17.99; H166 6.01 8.23 16.96"}, "notes_on_the_results": {"doubts": ["Another proposed path, which might be lower, came to nothing in DFT. It reacted in another way first."]}, "run_times": ["relaxations with the learned potential PET-MAD and D3(BJ) (158 atoms): 48 s on 8 vCPUs (Intel Xeon).", "search for the step's paths with the learned potential PET-MAD and D3(BJ) (166 atoms): 2,613 s on 16 vCPUs (AMD EPYC).", "r²SCAN+rVV10 relaxation in our DFT code, with the learned potential PET-MAD choosing the steps, 3 runs (158 to 166 atoms): 198 to 673 s each on 16 vCPUs (AMD EPYC).", "r²SCAN+rVV10 single point in our DFT code, with a search for lower electronic states, 6 runs (158 to 166 atoms): 150 to 320 s each on 16 vCPUs (AMD EPYC).", "r²SCAN+rVV10 relaxation of a molecule in our DFT code, with the learned potential PET-MAD choosing the steps (8 atoms): 21 s on 8 vCPUs (AMD EPYC).", "r²SCAN+rVV10 single point of a molecule in our DFT code, with a search for lower electronic states (8 atoms): 20 s on 8 vCPUs (AMD EPYC).", "r²SCAN+rVV10 search for saddles and their ends in our DFT code, with the learned potential PET-MAD choosing the steps (166 atoms): 29,508 s on 16 vCPUs (AMD EPYC).", "rev-vdW-DF2 single point of a molecule in our DFT code, with a search for lower electronic states (8 atoms): 14 s on 8 vCPUs (AMD EPYC).", "RPBE single point of a molecule in our DFT code, with a search for lower electronic states (8 atoms): 6 s on 8 vCPUs (AMD EPYC).", "HSE06-D3(BJ) single point of a molecule in our DFT code, with a search for lower electronic states (8 atoms): 18 s on 8 vCPUs (AMD EPYC).", "rev-vdW-DF2 single point in our DFT code, with a search for lower electronic states (158 atoms): 86 s on 16 vCPUs (AMD EPYC).", "RPBE single point in our DFT code, with a search for lower electronic states (158 atoms): 74 s on 16 vCPUs (AMD EPYC).", "HSE06-D3(BJ) single point in our DFT code, with a search for lower electronic states (158 atoms): 20 s on one H200.", "rev-vdW-DF2 single points on 3 structures in our DFT code, with a search for lower electronic states (166 atoms): 557 s on 16 vCPUs (AMD EPYC).", "RPBE single points on 3 structures in our DFT code, with a search for lower electronic states (166 atoms): 427 s on 16 vCPUs (AMD EPYC).", "HSE06-D3(BJ) single points on 3 structures in our DFT code, with a search for lower electronic states (166 atoms): 74 s on one H200.", "r²SCAN+rVV10 force constants by finite differences in our DFT code, 4 runs (158 to 166 atoms): 1,085 to 3,439 s each on 16 vCPUs (AMD EPYC).", "r²SCAN+rVV10 force constants by finite differences in our DFT code (8 atoms): 106 s on 8 vCPUs (AMD EPYC)."]}